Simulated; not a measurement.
{"formula": "HgSnSe", "space_group": "Cmcm", "property": "Mössbauer parameters", "of": {"nucleus": "119Sn"}, "method": {"name": "r²SCAN+rVV10", "program": "dft", "known_error": "In our tests its isomer shifts missed 27 measured ones by 0.12 mm/s on average, and its splittings were typically a quarter off, and too large for tin(II)."}, "notes": ["The parameters are for atoms at rest. Velocities are for the γ ray of 23.87 keV. The splitting has the sign of eQVzz, for the excited level's tabulated quadrupole moment Q of −132 mb (Stone, IAEA, INDC(NDS)-0833, 2021).", "The isomer shift is against CaSnO₃ or SnO₂, from the density at the nucleus by a straight line that is fitted to the measured shifts of 27 sites. How well it ranks similar crystals hasn't been tested.", "Spin–orbit coupling is left out, which can move the gradients at and beside Hg and Sn. In our tests it moved some heavy elements' by next to nothing, and Bi's in Bi₂Se₃ by over half."], "structure": {"cell": {"a": 4.089, "b": 13.084, "c": 6.114}, "sites": [["Hg", "4a", 0, 0, 0], ["Sn", "4c", 0, 0.3337, 0.25], ["Se", "4c", 0, 0.6942, 0.25]], "relaxed_in": "r²SCAN+rVV10", "starting_structure": "a calculated one from the Alexandria database"}, "values": {"sites": {"Sn": {"isomer_shift_mm_per_s": 3.23, "quadrupole_splitting_mm_per_s": -1.24, "Vzz_1e21_V_per_m2": 14.1, "asymmetry": 0.6, "Vzz_axis": "along c"}}}, "ground_state": {"method": "r²SCAN+rVV10", "program": "dft", "energy_above_hull_meV_per_atom": 67, "magnetic_order": "none"}, "notes_on_the_results": {"notes": ["By Löwdin's projections, Sn's valence shell holds 1.84 s and 2.06 p electrons, of which the p orbital along the axis of Vzz holds 0.60 electrons, and the two across it 0.73 each on average. These counts move charge from anions to cations, so they compare only between sites with like neighbours, and to about 0.03 electron. In our tests an imbalance of under 0.2 electron followed the gradient poorly. In a few test crystals an s electron was worth about +3.6 mm/s of shift, and a p electron −0.4.", "The remaining notes are on the crystal's structure and ground state.", "Another structure of this formula, one from Alexandria in space group Cmme, lies 24 meV per atom below the crystal."]}, "run_times": {"this_property": ["r²SCAN+rVV10 single point with electric field gradients, 2 runs (6 atoms): 10 s (1,280 k-points) and 20 s (2,700 k-points) on 16 vCPUs (AMD EPYC).", "r²SCAN+rVV10 single point (6 atoms, 560 k-points): 29 s on 4 vCPUs (AMD EPYC).", "Together these used 9.9 vCPU-minutes."]}}